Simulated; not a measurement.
{"formula": "Li3Fe2(PO4)3", "space_group": "P2_1/c", "property": "altermagnetism and spin splitting", "method": {"name": "r²SCAN+U (U = 2.5 eV on Fe)", "program": "dft", "known_error": "Its classing of a given order agreed with a second analysis for all 137 antiferromagnets in our tests, so it is as sure as the calculated order and structure."}, "notes": ["The remaining notes are on the crystal's structure and ground state.", "In our tests on oxides, the gap in r²SCAN with a U missed measured ones by 0.5 eV on average, and was about as often too wide as too narrow.", "r²SCAN+U can choose the wrong magnetic order, or give one to a crystal that really has none."], "structure": {"cell": {"a": 8.64, "b": 8.656, "c": 14.846, "beta": 125.39}, "sites": [["Li", "4e", 0.0372, 0.2297, 0.3183], ["Li", "4e", 0.345, 0.5636, 0.2875], ["Li", "4e", 0.384, 0.2314, 0.1854], ["Fe", "4e", 0.1338, 0.5438, 0.3895], ["Fe", "4e", 0.3656, 0.5407, 0.1059], ["P", "4e", 0.0402, 0.0994, 0.6473], ["P", "4e", 0.2528, 0.6099, 0.6482], ["P", "4e", 0.4571, 0.2442, 0.0036], ["O", "4e", 0.0105, 0.2416, 0.1801], ["O", "4e", 0.0648, 0.5257, 0.2292], ["O", "4e", 0.0938, 0.597, 0.6647], ["O", "4e", 0.1226, 0.5549, 0.9688], ["O", "4e", 0.1766, 0.5877, 0.5275], ["O", "4e", 0.2328, 0.0978, 0.6622], ["O", "4e", 0.267, 0.1611, 0.9239], ["O", "4e", 0.3414, 0.726, 0.1865], ["O", "4e", 0.3807, 0.6298, 0.4239], ["O", "4e", 0.4083, 0.0134, 0.2174], ["O", "4e", 0.4373, 0.1633, 0.5853], ["O", "4e", 0.4927, 0.1535, 0.4339]], "relaxed_in": "r²SCAN+U (U = 2.5 eV on Fe)", "starting_structure": "a calculated one from the Materials Project"}, "values": {"is_altermagnet": false, "largest_spin_moment_within_a_sphere_μB": 3.99, "best_other_order_less_best_altermagnet_meV_per_magnetic_atom": -3.7}, "ground_state": {"method": "r²SCAN+U", "program": "dft", "energy_above_hull_meV_per_atom": 0, "magnetic_order": "antiferromagnetic"}, "notes_on_the_results": {"notes": ["In the calculated order, spins are parallel out to 4.45 Å, and opposed in all of the Fe2–Fe2 pairs at 4.92 Å and in all of the Fe1–Fe1 pairs at 5.05 Å. An element's sites are numbered as they come in the structure. The real crystal's pattern can be another.", "It isn't an altermagnet, since an inversion takes one spin's atoms to the other's, which makes the two spins' bands the same at every k-point. Of the orders that were searched, the best altermagnet lies 3.7 meV per Fe higher. That compares the best order of each sort on the structure and k-points of the search's rougher runs, and so leaves out what each gains by relaxing."]}}